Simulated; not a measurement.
{"property": "adsorption energy", "adsorbate": "MeSH", "adsorbate_name": "methanethiol", "adsorbate_formula": "CH4S", "surface": "bare RuAl(110)", "series": ["Adsorption of H2S and the thiols, RSH, on bare RuAl(110), changing the group R", "Adsorption of MeSH on bare silicides and aluminides, changing the compound"], "definition": "The energy of the slab with one adsorbate, less those of the relaxed clean slab and the free adsorbate, so that a negative one means binding. It has no zero-point, thermal or spin–orbit term.", "method": "Plane-wave PAW DFT, with a dipole correction and Gaussian smearing of 0.2 eV, extrapolated to none. r²SCAN+rVV10 relaxed the slabs at a cutoff of 570 eV with a shifted 2×2 mesh, and their energies are single points with a Γ-centred 3×3 mesh. rev-vdW-DF2, vdW-DF2 and RPBE each relaxed the lowest structure and its references again, with no search of its own (so a looser form may be lower in it) and with the slab scaled to its own lattice, at 510 eV (570 for vdW-DF2). The free adsorbate is in a box, at Γ with 0.01 eV of smearing. The DFT code's cutoffs are the middle of a smooth edge, and its single points have its search for lower electronic states. The slab's runs have no spin, though r²SCAN+rVV10 would lower the clean one's free energy at this smearing by 0.04 eV by making it magnetic, which is probably an artefact.", "slab": "The slab was cut from the bulk crystal, with 4 atomic layers. The lowest 2 are held at the bulk's places. Its cell has 32 Ru and 32 Al, and one adsorbate on one side, which is 1.00 per nm².", "search": "The learned potential PET-MAD with D3 and another learned potential proposed poses from 208 starts and 48 further moves. DFT took a few steps in 12 trials, and went on to relax 3. The search was for the whole molecule, and didn't look for its reactions, whose products may lie much lower. Starts were put in contact, so a barrier may lie between the gas and a structure here.", "known_errors": "Against 16 measured energies of NH₃ and small organic molecules on Cu, Ag, Au and Pt, r²SCAN+rVV10 failed our check. It missed them by 0.22 eV on average (31% of their mean), always binding too strongly, and changes between like cases by 0.22 eV (42%). The other methods' errors in the energies were 11% in rev-vdW-DF2, 34% in vdW-DF2 and 55% in RPBE (4 cases). Against the RPA on its own structures, on Cu, Ru, Mo and TiN, r²SCAN+rVV10 bound molecules more strongly by 0.42 eV on average (44%, in 38 cases), and atoms and radicals by 0.45 eV (12%, in 17). rev-vdW-DF2 did so by 21% and 13%. In 70 random cases, two searches that were at least as thorough as this one differed by over 0.05 eV in five (by up to 1.2 eV, or about 50%), and in a sixth only one of them found a minimum with the molecule whole. So a lower structure is missed in a few per cent or more. In 25 cases, 1.3 to 2 times the area moved the energy by 0.02 eV on average (1%), and 0.19 at most. On ten metallic faces two more held layers moved CO's and O's energies by 0.06 eV on average (2%), and by 0.13 at most.", "adsorption_energy_eV": {"r²SCAN+rVV10": -1.74, "rev-vdW-DF2": -1.54, "vdW-DF2": -0.71, "RPBE": -0.82}, "agreement": "The 4 functionals agree on the sign. They span 1.03 eV, or 59% of r²SCAN+rVV10's value.", "lower_product_from_another_start": {"about": "So in r²SCAN+rVV10 the whole adsorbate is at best metastable. The barrier to this wasn't calculated and may be high, and other products may lie lower.", "binding": "It is split into CH3S (bonded to the surface's Ru) and H (bonded to the surface's Ru). Within the adsorbate 1 S–H bond opened.", "energy_from_the_same_zero_eV": {"r²SCAN+rVV10": -3.05, "rev-vdW-DF2": -2.77, "vdW-DF2": -1.83, "RPBE": -2.0}}, "log10_of_the_desorption_rate_per_s": {"about": "Only an estimate, which takes the binding energy for the barrier. Its prefactor of 1e15 per second is assumed, and could be off by two or three powers of ten. Each 0.1 eV of error in the energy is about another, and r²SCAN+rVV10 mostly binds too strongly, so the true rate is probably higher, and may lie outside the range. A reaction may come first.", "150 °C": {"r²SCAN+rVV10": -6, "range_over_the_functionals": [-6, 7]}, "300 °C": {"r²SCAN+rVV10": 0, "range_over_the_functionals": [0, 9]}}, "in_r²SCAN+rVV10": {"geometry": {"about": "A bond here is a distance within 0.4 Å of the sum of two covalent radii, or 0.3 Å with H.", "binding": "Its S is bonded to 2 Ru of the surface.", "bonds_to_the_surface": {"adsorbate S (which had bonds to 1 C and 1 H) to surface Ru": {"ang": [2.3, 2.3], "bond_index_ICOBI": [0.42, 0.42]}}, "height_of_its_lowest_S_over_the_outermost_Al_and_Ru_ang": 1.9, "its_most_changed_bonds_free_and_adsorbed_ang": {"S–H": [[1.342, 1.361]], "S–C": [[1.813, 1.827]], "C–H": [[1.087, 1.089], [1.088, 1.09], [1.088, 1.089]]}, "angles_free_and_adsorbed_deg": {"at its bonded S": [[97.0], [93.9]]}, "largest_move_in_the_slab_but_for_H_ang": {"Ru": 0.15}, "shortest_distance_to_its_periodic_images_ang": 7.85}, "parts_of_the_energy_eV": {"straining_the_slab": 0.21, "straining_the_adsorbate": 0.03, "joining_the_two_in_those_shapes": -1.98}, "rVV10's_term_within_the_whole_eV": -0.29, "bader_charges_e": {"net_on_the_adsorbate's_atoms": -0.06, "at_its_closest_bonds_before_and_after": {"adsorbate S (which had bonds to 1 C and 1 H)": [0.02, -0.1], "surface Ru": [-1.84, -1.58]}}, "dipole_of_the_free_adsorbate_debye": 1.59, "work_function_clean_and_covered_eV": [4.82, 3.93], "d_band_centre_of_the_clean_site_from_the_fermi_level_eV": {"Ru": -0.92}, "vibrations": {"about": "Harmonic and unscaled. The slab is fixed but for atoms bonded to the adsorbate (unless 6.5 or more times as heavy as their partner), so some modes are partly the slab's. The zero-point change is with all of it fixed. The adsorbed list has only modes with over 12% of their kinetic energy on the adsorbate. Modes against the surface are rough, and those under 100 cm⁻¹ aren't listed.", "free_per_cm": [3139, 3135, 3045, 2685, 1483, 1469, 1348, 1098, 976, 801, 710, 241], "adsorbed_per_cm": [3143, 3127, 3020, 2458, 1442, 1438, 1314, 1094, 927, 842, 662, 547, 290, 272, 206, 174, 173, 150, 132, 128], "change_of_zero_point_energy_on_adsorption_eV": 0.06}, "other_relaxed_structures": [{"binding": "Its S is bonded to 1 Ru of the surface.", "closest_bonds": ["adsorbate S (which had bonds to 1 C and 1 H) to surface Ru, 2.34 Å"], "energy_from_the_same_zero_eV": -1.47}], "structure": {"about": "In Å, from the slab's nearest atom, with z along the outward normal.", "cell_ang": [[11.907, 0.0, 0.0], [-5.954, 8.42, 0.0], [0.0, 0.0, 27.0]], "adsorbate": ["C 1.45 -1.22 3.12", "S 1.46 0.01 1.77", "H 0.55 -1.07 3.71", "H 1.44 -2.20 2.64", "H 2.36 -1.09 3.71", "H 1.47 1.08 2.62"], "nearest_atoms_of_the_slab": ["Ru 0.00 0.00 0.00", "Ru 2.93 0.00 0.00", "Al 1.47 -2.16 -0.24", "Al 1.46 2.17 -0.23", "Ru -0.03 -4.23 -0.15", "Ru 2.96 -4.23 -0.15", "Al 1.46 0.00 -2.18", "Al -1.49 -2.10 -0.13", "Al 4.42 -2.10 -0.13", "Al -1.48 2.11 -0.13"]}}, "as_the_other_functionals_relaxed_it": {"rev-vdW-DF2": {"lattice_longer_by_percent": 0.5, "bond_from_its_S_to_Ru_ang": 2.32}, "vdW-DF2": {"lattice_longer_by_percent": 2.7, "bond_from_its_S_to_Ru_ang": 2.46}, "RPBE": {"lattice_longer_by_percent": 1.5, "bond_from_its_S_to_Ru_ang": 2.35}}, "orbital_levels_from_the_vacuum_eV": {"about": "An empty level within 1.2 eV of the vacuum is left out.", "r²SCAN+rVV10": {"free_adsorbate": {"highest_filled": -5.79}}}, "runs_below": "They are those on the slab with its adsorbate, and any that ran out of memory. The references' had like inputs, and are left out with their warnings. The first steps were stopped after six on purpose, which the DFT code can call a failure.", "run_times": ["relaxations with a learned potential, and not DFT (70 atoms): 29 s on one shared H100.", "search for poses with the learned potential PET-MAD-S 1.6.0 and D3 (70 atoms): 512 s on 16 vCPUs (Intel Xeon).", "r²SCAN+rVV10 first steps from several poses in the DFT code, 4 runs (70 atoms): 207 to 671 s each on 8 vCPUs (AMD EPYC, Intel Xeon).", "r²SCAN+rVV10 relaxation, 2 runs (70 atoms): 214 to 271 s each on 8 vCPUs (AMD EPYC, Intel Xeon).", "r²SCAN+rVV10 forces at displaced structures, for vibrations, in the DFT code (70 atoms): 5,719 s on 8 vCPUs (Intel Xeon).", "r²SCAN+rVV10 single point, 3 runs (70 atoms): 382 to 487 s each on 8 vCPUs (AMD EPYC, Intel Xeon).", "rev-vdW-DF2 relaxation, 2 runs (70 atoms): 88 to 148 s each on 8 vCPUs (AMD EPYC, Intel Xeon).", "rev-vdW-DF2 single point, 2 runs (70 atoms): 109 to 143 s each on 8 vCPUs (Intel Xeon).", "vdW-DF2 relaxation, 2 runs (70 atoms): 135 to 211 s each on 8 vCPUs (AMD EPYC, Intel Xeon).", "vdW-DF2 single point, 2 runs (70 atoms): 99 to 129 s each on 8 vCPUs (AMD EPYC, Intel Xeon).", "RPBE relaxation, 2 runs (70 atoms): 94 to 106 s each on 8 vCPUs (AMD EPYC).", "RPBE single point, 2 runs (70 atoms): 44 to 47 s each on 8 vCPUs (AMD EPYC)."]}